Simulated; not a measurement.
{"material": "amorphous BNbO₄ on Ge", "family": "amorphous insulators on silicon, germanium and other cubic channels", "design": {"channel": "Ge", "host": "B", "guest": "Nb", "share": 0.5, "nitrogen": 0}, "what": "one periodic stack of amorphous BNbO₄ and Ge(001), with two interfaces", "formula": "Nb23B23Ge88O108", "method": "A stack is periodic, with two abrupt interfaces on Ge(001), and has no native oxide, interlayer, hydrogen or fixed charge. The insulator has just enough extra anions to take the electrons of the faces' cut bonds. The insulator was melted and quenched between the faces by the learned potential PET-MAD, with every mass set to 25 u, under restraints that keep the channel whole, its back bonds free of anions, the anions apart and the film unpolarised. Then r²SCAN relaxed it for up to about eight steps at one k-point, with the channel's inner planes held, and lined up the two sides by the potentials at their atoms. The insulator's edges are medians over 6 cells of the glass alone, which PET-MAD quenched and r²SCAN relaxed. They are from PBE0 with 1/ε∞ of exact exchange, in one snapshot of PET-MAD's zero-point and 300 K vibrations. The channel's edges are HSE06's at r²SCAN's lattice, with the valence edge raised as spin–orbit coupling raises r²SCAN's. The code is our DFT code, but for the channel's lattice and spin–orbit shift and the glass's ε∞, which are VASP's.", "check_against_measurements": {"summary": "This method failed its check, against internal photoemission from one group on 12 channels and photoemission from seven groups on silicon. Between channels, a change in the insulator's conduction edge over the channel's valence edge was 0.68 eV off (root mean square), where 0.5 was allowed and predicting no change gives 0.70. A change of insulator was 0.69 eV off for electrons, against 0.64, and 0.87 for holes, against 0.92. Without silica, both were about twice as far off as predicting no change. Against internal photoemission, the conduction edges of insulators other than silica lay 0.5 eV too low on silicon, on average, and 0.5 eV too high on germanium. Barriers for holes were 0.7 eV too high on average, and Al₂O₃'s and HfO₂'s on silicon 0.9 to 2.3 eV too high. Nine of the alloy channels weren't compared, SiGe among them. The channel's gap, which the barrier for electrons subtracts, is unchecked, as are the density, the permittivity and the bonds.", "properties": {}}, "caveats": ["The potential feels no long-range field, and it sets where the ions near the interface end up, and so the interface's dipole. Melting eight pairs again in r²SCAN moved their mean barriers by up to 0.7 eV, and the standard errors leave that out.", "A stack has a gap if r²SCAN gives it over 0.3 eV at its one k-point. The others are averaged in, and the mean is unsound if they are the majority.", "By our own rule, a cell is partly crystallised if its cations' strongest Bragg peak is over half a perfect crystal's. Glassy ones have 0.15 to 0.4 of it, and some lie between.", "The hybrid's gaps of these glasses can miss those of real films by about 2 eV either way. Silica's is 9.9 eV against a measured 8.9 (Afanas'ev and Stesmans, 2000)."], "this_stack": {"electron_barrier_ev": 1.522, "hole_barrier_ev": 3.877, "r2scan_gap_at_one_k_point_ev": 0.89}, "mean_of_all_stacks": {"electron_barrier_ev": 1.481, "hole_barrier_ev": 3.916, "percent_with_a_gap": 90.0}, "partly_crystallised": false, "strongest_bragg_peak_of_the_cations": 0.201, "mean_atom_of_the_channel_faces": {"bonds_to_insulator_anions": 2.125, "bonds_to_insulator_cations": 0.062, "bonds_along_the_face": 0.0, "share_with_under_four_bonds": 0.062}, "largest_force_left_ev_angstrom": 1.579, "quench_ps": 13.8, "structure_from_learned_potential": {"lattice_angstrom": [[11.361, 0.0, 0.0], [0.0, 11.361, 0.0], [0.0, 0.0, 35.719]], "sites_fractional": [["Ge", 0.0153, 0.0313, 0.3955], ["Ge", 0.2332, 0.2303, 0.3974], ["Ge", 0.9912, 0.4768, 0.3941], ["Ge", 0.2616, 0.7641, 0.3923], ["Ge", 0.4827, 0.9548, 0.4003], ["Ge", 0.7823, 0.2734, 0.3925], ["Ge", 0.517, 0.5335, 0.3936], ["Ge", 0.7284, 0.7352, 0.3896], ["Ge", 0.1322, 0.3719, 0.3558], ["Ge", 0.3834, 0.1177, 0.3631], ["Ge", 0.1212, 0.8819, 0.3579], ["Ge", 0.3727, 0.627, 0.3539], ["Ge", 0.6279, 0.3814, 0.3594], ["Ge", 0.8791, 0.1303, 0.353], ["Ge", 0.6226, 0.8786, 0.3538], ["Ge", 0.8765, 0.6192, 0.3569], ["Ge", 0.0052, 0.2533, 0.3158], ["Ge", 0.2534, 0.0036, 0.3194], ["Ge", 0.9998, 0.7509, 0.3191], ["Ge", 0.2506, 0.4992, 0.3171], ["Ge", 0.5015, 0.2491, 0.3212], ["Ge", 0.7514, 0.003, 0.317], ["Ge", 0.4997, 0.7509, 0.316], ["Ge", 0.7502, 0.499, 0.3173], ["Ge", 0.125, 0.125, 0.2783], ["Ge", 0.375, 0.375, 0.2783], ["Ge", 0.125, 0.625, 0.2783], ["Ge", 0.375, 0.875, 0.2783], ["Ge", 0.625, 0.125, 0.2783], ["Ge", 0.875, 0.375, 0.2783], ["Ge", 0.625, 0.625, 0.2783], ["Ge", 0.875, 0.875, 0.2783], ["Ge", 0.0, 0.0, 0.2385], ["Ge", 0.25, 0.25, 0.2385], ["Ge", 0.0, 0.5, 0.2385], ["Ge", 0.25, 0.75, 0.2385], ["Ge", 0.5, 0.0, 0.2385], ["Ge", 0.75, 0.25, 0.2385], ["Ge", 0.5, 0.5, 0.2385], ["Ge", 0.75, 0.75, 0.2385], ["Ge", 0.125, 0.375, 0.1988], ["Ge", 0.375, 0.125, 0.1988], ["Ge", 0.125, 0.875, 0.1988], ["Ge", 0.375, 0.625, 0.1988], ["Ge", 0.625, 0.375, 0.1988], ["Ge", 0.875, 0.125, 0.1988], ["Ge", 0.625, 0.875, 0.1988], ["Ge", 0.875, 0.625, 0.1988], ["Ge", 0.0, 0.25, 0.159], ["Ge", 0.25, 0.0, 0.159], ["Ge", 0.0, 0.75, 0.159], ["Ge", 0.25, 0.5, 0.159], ["Ge", 0.5, 0.25, 0.159], ["Ge", 0.75, 0.0, 0.159], ["Ge", 0.5, 0.75, 0.159], ["Ge", 0.75, 0.5, 0.159], ["Ge", 0.125, 0.125, 0.1193], ["Ge", 0.375, 0.375, 0.1193], ["Ge", 0.125, 0.625, 0.1193], ["Ge", 0.375, 0.875, 0.1193], ["Ge", 0.625, 0.125, 0.1193], ["Ge", 0.875, 0.375, 0.1193], ["Ge", 0.625, 0.625, 0.1193], ["Ge", 0.875, 0.875, 0.1193], ["Ge", 0.0021, 0.9999, 0.0815], ["Ge", 0.2533, 0.2486, 0.0792], ["Ge", 0.0037, 0.5006, 0.0783], ["Ge", 0.252, 0.7497, 0.0771], ["Ge", 0.4944, 0.0038, 0.0753], ["Ge", 0.747, 0.2515, 0.0801], ["Ge", 0.5034, 0.496, 0.0788], ["Ge", 0.7471, 0.7539, 0.0764], ["Ge", 0.1462, 0.3874, 0.0402], ["Ge", 0.3758, 0.1394, 0.0332], ["Ge", 0.1268, 0.8882, 0.0396], ["Ge", 0.3771, 0.6145, 0.0379], ["Ge", 0.6157, 0.3582, 0.0383], ["Ge", 0.8795, 0.1281, 0.0451], ["Ge", 0.621, 0.8804, 0.0338], ["Ge", 0.8784, 0.6262, 0.0382], ["Ge", 0.0077, 0.2562, 0.0079], ["Ge", 0.21, 0.0421, 0.9944], ["Ge", 0.0114, 0.7546, 0.0005], ["Ge", 0.2942, 0.472, 0.9849], ["Ge", 0.5034, 0.2521, 0.9838], ["Ge", 0.7849, 0.9942, 0.0004], ["Ge", 0.4927, 0.7447, 0.9931], ["Ge", 0.7349, 0.504, 0.0033], ["Nb", 0.2243, 0.9398, 0.5286], ["Nb", 0.9348, 0.617, 0.8533], ["B", 0.6808, 0.3294, 0.5821], ["O", 0.0927, 0.6199, 0.8753], ["O", 0.7495, 0.1843, 0.4318], ["Nb", 0.045, 0.6076, 0.758], ["O", 0.3682, 0.8571, 0.4143], ["O", 0.3999, 0.8307, 0.6621], ["O", 0.6097, 0.019, 0.8724], ["O", 0.4414, 0.5916, 0.7781], ["O", 0.4487, 0.4852, 0.436], ["B", 0.7097, 0.0091, 0.8929], ["B", 0.1311, 0.605, 0.4488], ["O", 0.0353, 0.3991, 0.9105], ["B", 0.8261, 0.3733, 0.6296], ["Nb", 0.6504, 0.6256, 0.9307], ["O", 0.8992, 0.6917, 0.7527], ["O", 0.6394, 0.6937, 0.8799], ["O", 0.991, 0.0984, 0.7471], ["O", 0.3204, 0.801, 0.79], ["Nb", 0.7476, 0.653, 0.4692], ["O", 0.9296, 0.7727, 0.8783], ["O", 0.5897, 0.4921, 0.9056], ["B", 0.1559, 0.7207, 0.8739], ["O", 0.408, 0.9289, 0.8513], ["B", 0.135, 0.3603, 0.9298], ["O", 0.7698, 0.99, 0.5699], ["O", 0.6668, 0.8052, 0.7522], ["O", 0.153, 0.6646, 0.9978], ["O", 0.7826, 0.7803, 0.4337], ["O", 0.8549, 0.5134, 0.883], ["O", 0.065, 0.5147, 0.4356], ["O", 0.2746, 0.2227, 0.5536], ["O", 0.4834, 0.6135, 0.5496], ["O", 0.4909, 0.2491, 0.513], ["B", 0.826, 0.1275, 0.9303], ["O", 0.5968, 0.163, 0.649], ["B", 0.7234, 0.4393, 0.7808], ["O", 0.1738, 0.029, 0.8711], ["Nb", 0.8448, 0.1323, 0.5983], ["O", 0.6212, 0.6048, 0.9881], ["O", 0.8154, 0.685, 0.8209], ["O", 0.5508, 0.7594, 0.8243], ["Nb", 0.7049, 0.1141, 0.688], ["O", 0.9354, 0.0069, 0.4374], ["B", 0.5354, 0.5563, 0.5212], ["Nb", 0.5695, 0.9417, 0.733], ["Nb", 0.1008, 0.0987, 0.9156], ["O", 0.1498, 0.7905, 0.8425], ["B", 0.5255, 0.3525, 0.5307], ["O", 0.2406, 0.7861, 0.5081], ["O", 0.9218, 0.2028, 0.9317], ["O", 0.8416, 0.8109, 0.523], ["O", 0.5708, 0.5577, 0.832], ["O", 0.0455, 0.7743, 0.951], ["O", 0.8006, 0.4156, 0.7513], ["O", 0.7644, 0.5368, 0.4383], ["O", 0.5462, 0.3028, 0.8515], ["O", 0.1468, 0.6107, 0.4869], ["Nb", 0.3047, 0.6676, 0.7557], ["O", 0.8958, 0.1955, 0.4965], ["B", 0.9283, 0.7326, 0.5143], ["B", 0.1442, 0.7132, 0.5063], ["O", 0.3309, 0.0407, 0.505], ["B", 0.5411, 0.5495, 0.7927], ["O", 0.1784, 0.6911, 0.4267], ["Nb", 0.2341, 0.7311, 0.9551], ["Nb", 0.8809, 0.377, 0.9278], ["O", 0.2288, 0.7578, 0.9021], ["O", 0.6193, 0.8175, 0.4877], ["O", 0.5965, 0.662, 0.4072], ["O", 0.8927, 0.9227, 0.7592], ["B", 0.4444, 0.9429, 0.6632], ["O", 0.6203, 0.1165, 0.7317], ["O", 0.7472, 0.4071, 0.8159], ["O", 0.6374, 0.7496, 0.566], ["Nb", 0.0887, 0.1188, 0.8286], ["O", 0.9782, 0.9868, 0.9186], ["B", 0.0386, 0.2075, 0.755], ["O", 0.4592, 0.0037, 0.6953], ["O", 0.7662, 0.4831, 0.954], ["O", 0.8201, 0.0623, 0.6422], ["O", 0.5383, 0.9586, 0.5516], ["O", 0.5939, 0.3786, 0.5595], ["B", 0.3947, 0.7714, 0.6958], ["Nb", 0.6535, 0.4003, 0.8635], ["O", 0.8947, 0.2825, 0.6168], ["O", 0.1245, 0.9519, 0.5732], ["O", 0.7274, 0.4022, 0.6086], ["O", 0.0435, 0.7565, 0.5226], ["O", 0.7162, 0.2185, 0.5746], ["O", 0.9055, 0.3547, 0.408], ["Nb", 0.8905, 0.8362, 0.924], ["O", 0.2836, 0.2912, 0.4414], ["B", 0.588, 0.6717, 0.8471], ["B", 0.4462, 0.9085, 0.5706], ["O", 0.0834, 0.0218, 0.5148], ["O", 0.479, 0.9945, 0.6299], ["Nb", 0.575, 0.9244, 0.8303], ["O", 0.2128, 0.5374, 0.7624], ["B", 0.5179, 0.1097, 0.626], ["O", 0.7648, 0.0902, 0.9616], ["O", 0.9212, 0.358, 0.9817], ["O", 0.4363, 0.7913, 0.5778], ["Nb", 0.4313, 0.3371, 0.4601], ["Nb", 0.8291, 0.0962, 0.468], ["O", 0.0021, 0.514, 0.7159], ["B", 0.949, 0.0171, 0.7719], ["O", 0.2173, 0.0315, 0.8014], ["O", 0.9613, 0.033, 0.8104], ["O", 0.3242, 0.5953, 0.9528], ["O", 0.5316, 0.7385, 0.9447], ["O", 0.1789, 0.2515, 0.9226], ["O", 0.2148, 0.0062, 0.9458], ["O", 0.6221, 0.4967, 0.7701], ["O", 0.3461, 0.8239, 0.9796], ["O", 0.8151, 0.2313, 0.6982], ["O", 0.631, 0.586, 0.5023], ["Nb", 0.3965, 0.1371, 0.5486], ["Nb", 0.6973, 0.8852, 0.5408], ["O", 0.8975, 0.6364, 0.4937], ["O", 0.4592, 0.806, 0.7261], ["Nb", 0.801, 0.7967, 0.7802], ["O", 0.7447, 0.9068, 0.9092], ["O", 0.4053, 0.3714, 0.9733], ["O", 0.4772, 0.1664, 0.5948], ["O", 0.8523, 0.4312, 0.6616], ["O", 0.0048, 0.5588, 0.8071], ["O", 0.5227, 0.2582, 0.4316], ["O", 0.3246, 0.6755, 0.7019], ["O", 0.0879, 0.2345, 0.7888], ["O", 0.9763, 0.1011, 0.5678], ["O", 0.1709, 0.4338, 0.9571], ["O", 0.7988, 0.7008, 0.9379], ["O", 0.8774, 0.8806, 0.983], ["O", 0.7806, 0.1045, 0.8959], ["O", 0.0285, 0.289, 0.7272], ["O", 0.6951, 0.9482, 0.6953], ["B", 0.5215, 0.716, 0.5657], ["B", 0.6231, 0.9246, 0.4713], ["Nb", 0.2691, 0.9007, 0.8279], ["O", 0.5687, 0.9729, 0.4413], ["O", 0.1265, 0.1278, 0.4122], ["O", 0.1393, 0.7383, 0.7501], ["O", 0.7558, 0.3207, 0.8984], ["O", 0.0854, 0.1407, 0.9819], ["O", 0.4795, 0.4471, 0.5102], ["O", 0.701, 0.0012, 0.4921], ["B", 0.054, 0.0256, 0.5533], ["O", 0.3432, 0.9748, 0.5709], ["Nb", 0.8989, 0.3811, 0.7113], ["O", 0.0332, 0.1927, 0.8694], ["O", 0.7349, 0.9089, 0.818], ["O", 0.528, 0.9843, 0.7838]]}, "structure_after_r2scan": {"lattice_angstrom": [[11.361, 0.0, 0.0], [0.0, 11.361, 0.0], [0.0, 0.0, 35.719]], "sites_fractional": [["Ge", 0.0112, 0.0341, 0.3983], ["Ge", 0.2197, 0.2383, 0.3975], ["Ge", 0.9578, 0.4957, 0.402], ["Ge", 0.2575, 0.7655, 0.3937], ["Ge", 0.473, 0.9587, 0.3998], ["Ge", 0.7817, 0.2735, 0.3924], ["Ge", 0.521, 0.5323, 0.3956], ["Ge", 0.7262, 0.7389, 0.3836], ["Ge", 0.1123, 0.3866, 0.3601], ["Ge", 0.3735, 0.1247, 0.3644], ["Ge", 0.1176, 0.884, 0.3597], ["Ge", 0.3707, 0.6246, 0.3565], ["Ge", 0.626, 0.3797, 0.36], ["Ge", 0.8775, 0.1294, 0.3538], ["Ge", 0.6104, 0.8819, 0.3529], ["Ge", 0.8749, 0.6226, 0.3534], ["Ge", 0.0063, 0.2551, 0.3168], ["Ge", 0.2512, 0.0033, 0.3198], ["Ge", 0.0029, 0.7539, 0.318], ["Ge", 0.2461, 0.4943, 0.3183], ["Ge", 0.499, 0.2472, 0.321], ["Ge", 0.7503, 0.0017, 0.3169], ["Ge", 0.4945, 0.7465, 0.3158], ["Ge", 0.7476, 0.4964, 0.3165], ["Ge", 0.125, 0.125, 0.2783], ["Ge", 0.375, 0.375, 0.2783], ["Ge", 0.125, 0.625, 0.2783], ["Ge", 0.375, 0.875, 0.2783], ["Ge", 0.625, 0.125, 0.2783], ["Ge", 0.875, 0.375, 0.2783], ["Ge", 0.625, 0.625, 0.2783], ["Ge", 0.875, 0.875, 0.2783], ["Ge", 0.0, 0.0, 0.2385], ["Ge", 0.25, 0.25, 0.2385], ["Ge", 0.0, 0.5, 0.2385], ["Ge", 0.25, 0.75, 0.2385], ["Ge", 0.5, 0.0, 0.2385], ["Ge", 0.75, 0.25, 0.2385], ["Ge", 0.5, 0.5, 0.2385], ["Ge", 0.75, 0.75, 0.2385], ["Ge", 0.125, 0.375, 0.1988], ["Ge", 0.375, 0.125, 0.1988], ["Ge", 0.125, 0.875, 0.1988], ["Ge", 0.375, 0.625, 0.1988], ["Ge", 0.625, 0.375, 0.1988], ["Ge", 0.875, 0.125, 0.1988], ["Ge", 0.625, 0.875, 0.1988], ["Ge", 0.875, 0.625, 0.1988], ["Ge", 0.0, 0.25, 0.159], ["Ge", 0.25, 0.0, 0.159], ["Ge", 0.0, 0.75, 0.159], ["Ge", 0.25, 0.5, 0.159], ["Ge", 0.5, 0.25, 0.159], ["Ge", 0.75, 0.0, 0.159], ["Ge", 0.5, 0.75, 0.159], ["Ge", 0.75, 0.5, 0.159], ["Ge", 0.125, 0.125, 0.1193], ["Ge", 0.375, 0.375, 0.1193], ["Ge", 0.125, 0.625, 0.1193], ["Ge", 0.375, 0.875, 0.1193], ["Ge", 0.625, 0.125, 0.1193], ["Ge", 0.875, 0.375, 0.1193], ["Ge", 0.625, 0.625, 0.1193], ["Ge", 0.875, 0.875, 0.1193], ["Ge", 0.0015, 0.0001, 0.0819], ["Ge", 0.2573, 0.2443, 0.0795], ["Ge", 0.0029, 0.5035, 0.0786], ["Ge", 0.2456, 0.7536, 0.0766], ["Ge", 0.4946, 0.0022, 0.0768], ["Ge", 0.742, 0.2538, 0.0807], ["Ge", 0.4979, 0.4936, 0.077], ["Ge", 0.7462, 0.7537, 0.0781], ["Ge", 0.1408, 0.3786, 0.0417], ["Ge", 0.3802, 0.1335, 0.0343], ["Ge", 0.1229, 0.8899, 0.0386], ["Ge", 0.3817, 0.6331, 0.0363], ["Ge", 0.6058, 0.3511, 0.0374], ["Ge", 0.8744, 0.1279, 0.0466], ["Ge", 0.6276, 0.886, 0.0358], ["Ge", 0.8732, 0.6266, 0.0399], ["Ge", 0.0024, 0.25, 0.0104], ["Ge", 0.2101, 0.0418, 0.9957], ["Ge", 0.0001, 0.7558, 0.0037], ["Ge", 0.2675, 0.4249, 0.9864], ["Ge", 0.5016, 0.2354, 0.9835], ["Ge", 0.786, 0.9945, 0.0016], ["Ge", 0.5158, 0.7413, 0.9974], ["Ge", 0.7314, 0.5008, 0.0085], ["Nb", 0.1864, 0.9353, 0.5316], ["Nb", 0.9122, 0.6016, 0.8558], ["B", 0.6348, 0.3283, 0.5909], ["O", 0.073, 0.6024, 0.8745], ["O", 0.7451, 0.1952, 0.4341], ["Nb", 0.0273, 0.5926, 0.761], ["O", 0.3672, 0.8547, 0.4157], ["O", 0.3997, 0.7921, 0.6684], ["O", 0.6019, 0.0085, 0.8766], ["O", 0.4253, 0.5711, 0.7853], ["O", 0.4526, 0.4797, 0.4374], ["B", 0.706, 0.0008, 0.8952], ["B", 0.1259, 0.6143, 0.45], ["O", 0.0162, 0.4005, 0.9106], ["B", 0.7756, 0.3781, 0.6392], ["Nb", 0.6491, 0.6223, 0.9343], ["O", 0.8836, 0.6815, 0.7575], ["O", 0.6334, 0.6847, 0.8836], ["O", 0.957, 0.0835, 0.7486], ["O", 0.2935, 0.7713, 0.8024], ["Nb", 0.7567, 0.6665, 0.4609], ["O", 0.914, 0.7581, 0.8794], ["O", 0.5764, 0.4886, 0.913], ["B", 0.1491, 0.6912, 0.8812], ["O", 0.3982, 0.9135, 0.8587], ["B", 0.1213, 0.3693, 0.9268], ["O", 0.7306, 0.0051, 0.5777], ["O", 0.6392, 0.7895, 0.7568], ["O", 0.123, 0.6409, 0.0044], ["O", 0.7902, 0.7923, 0.4262], ["O", 0.8281, 0.5041, 0.8878], ["O", 0.0751, 0.5197, 0.4341], ["O", 0.2376, 0.1822, 0.568], ["O", 0.5216, 0.5969, 0.5447], ["O", 0.4358, 0.2547, 0.5198], ["B", 0.8222, 0.1227, 0.9309], ["O", 0.5626, 0.1388, 0.653], ["B", 0.708, 0.4195, 0.789], ["O", 0.1707, 0.0292, 0.8732], ["Nb", 0.8151, 0.1405, 0.6055], ["O", 0.6207, 0.6096, 0.9936], ["O", 0.7903, 0.6661, 0.8238], ["O", 0.5347, 0.7457, 0.8295], ["Nb", 0.6698, 0.1042, 0.6932], ["O", 0.9343, 0.0165, 0.4418], ["B", 0.5665, 0.5414, 0.5147], ["Nb", 0.5421, 0.9275, 0.7387], ["Nb", 0.0953, 0.0989, 0.9168], ["O", 0.1418, 0.7932, 0.8607], ["B", 0.4989, 0.3457, 0.5359], ["O", 0.244, 0.7816, 0.5135], ["O", 0.9179, 0.1977, 0.9331], ["O", 0.8564, 0.8722, 0.5297], ["O", 0.5562, 0.5435, 0.8387], ["O", 0.041, 0.7613, 0.9534], ["O", 0.7918, 0.3994, 0.7612], ["O", 0.8357, 0.552, 0.4366], ["O", 0.5203, 0.2945, 0.8632], ["O", 0.1265, 0.6203, 0.4888], ["Nb", 0.288, 0.6495, 0.764], ["O", 0.8753, 0.1989, 0.5027], ["B", 0.9249, 0.7893, 0.514], ["B", 0.1429, 0.7252, 0.5052], ["O", 0.2886, 0.0398, 0.5081], ["B", 0.5261, 0.531, 0.7996], ["O", 0.176, 0.7078, 0.4319], ["Nb", 0.2154, 0.69, 0.9623], ["Nb", 0.8669, 0.3711, 0.9314], ["O", 0.2323, 0.6857, 0.909], ["O", 0.6396, 0.8185, 0.4848], ["O", 0.6233, 0.6451, 0.4121], ["O", 0.8656, 0.9093, 0.7653], ["B", 0.4328, 0.9081, 0.6663], ["O", 0.5784, 0.1051, 0.7357], ["O", 0.7254, 0.3836, 0.8242], ["O", 0.6465, 0.7581, 0.5619], ["Nb", 0.0845, 0.1117, 0.8281], ["O", 0.9783, 0.9796, 0.9208], ["B", 0.0129, 0.1897, 0.7534], ["O", 0.4395, 0.9757, 0.6977], ["O", 0.7576, 0.4821, 0.9588], ["O", 0.7927, 0.067, 0.6493], ["O", 0.516, 0.9484, 0.5449], ["O", 0.5362, 0.363, 0.5707], ["B", 0.3804, 0.7444, 0.7034], ["Nb", 0.6335, 0.3882, 0.8719], ["O", 0.8509, 0.2916, 0.6272], ["O", 0.1043, 0.9545, 0.5791], ["O", 0.6725, 0.3995, 0.6196], ["O", 0.0474, 0.7994, 0.5161], ["O", 0.6891, 0.2285, 0.5802], ["O", 0.9068, 0.3502, 0.4091], ["Nb", 0.8901, 0.8296, 0.9253], ["O", 0.2762, 0.2952, 0.4419], ["B", 0.576, 0.6591, 0.8518], ["B", 0.4298, 0.8844, 0.5623], ["O", 0.0517, 0.0379, 0.5237], ["O", 0.4634, 0.9589, 0.6328], ["Nb", 0.5617, 0.9114, 0.8355], ["O", 0.1923, 0.5227, 0.7721], ["B", 0.4946, 0.0761, 0.6286], ["O", 0.7603, 0.0872, 0.9625], ["O", 0.9211, 0.3554, 0.9835], ["O", 0.4393, 0.7671, 0.5696], ["Nb", 0.4237, 0.3329, 0.4611], ["Nb", 0.8209, 0.1047, 0.47], ["O", 0.9812, 0.4977, 0.7204], ["B", 0.9272, 0.0038, 0.7755], ["O", 0.2082, 0.0112, 0.8049], ["O", 0.9561, 0.0211, 0.8128], ["O", 0.3341, 0.5709, 0.983], ["O", 0.5295, 0.7371, 0.9483], ["O", 0.161, 0.2574, 0.9259], ["O", 0.2164, 0.02, 0.9463], ["O", 0.6078, 0.4776, 0.7773], ["O", 0.3091, 0.8018, 0.9806], ["O", 0.7697, 0.2299, 0.7058], ["O", 0.6486, 0.5771, 0.491], ["Nb", 0.3642, 0.1207, 0.5524], ["Nb", 0.6904, 0.9054, 0.5411], ["O", 0.8791, 0.6955, 0.4959], ["O", 0.4231, 0.7943, 0.7359], ["Nb", 0.7764, 0.7798, 0.7837], ["O", 0.7423, 0.9007, 0.9127], ["O", 0.3796, 0.3327, 0.9724], ["O", 0.4568, 0.1299, 0.5968], ["O", 0.8018, 0.438, 0.6711], ["O", 0.979, 0.5433, 0.8097], ["O", 0.5127, 0.242, 0.4359], ["O", 0.3158, 0.6453, 0.71], ["O", 0.0739, 0.2149, 0.7854], ["O", 0.9556, 0.1054, 0.5807], ["O", 0.1766, 0.457, 0.947], ["O", 0.7979, 0.6973, 0.9425], ["O", 0.877, 0.8787, 0.9844], ["O", 0.7789, 0.0953, 0.8965], ["O", 0.9978, 0.27, 0.7254], ["O", 0.6751, 0.9397, 0.7039], ["B", 0.5376, 0.707, 0.5591], ["B", 0.6238, 0.9268, 0.4697], ["Nb", 0.256, 0.8896, 0.8369], ["O", 0.5634, 0.971, 0.4407], ["O", 0.1253, 0.1269, 0.4145], ["O", 0.1254, 0.7215, 0.7534], ["O", 0.7335, 0.3079, 0.9078], ["O", 0.0813, 0.1373, 0.9851], ["O", 0.5178, 0.4287, 0.5078], ["O", 0.6861, 0.013, 0.4926], ["B", 0.0318, 0.0353, 0.562], ["O", 0.3247, 0.9425, 0.5692], ["Nb", 0.8675, 0.37, 0.7161], ["O", 0.0307, 0.1887, 0.8688], ["O", 0.7204, 0.891, 0.8236], ["O", 0.5071, 0.9719, 0.7898]]}, "definitions": "The barrier for holes is the channel's valence edge less the insulator's, and that for electrons is the insulator's conduction edge less the channel's. By our own rule, the glass's valence edge passes over one filled level for every 20 anions, which in oxides usually puts it 0.2 to 0.7 eV under the highest, and with nitrogen can put it further. Its conduction edge passes over up to as many empty levels that are spread over fewer than ten atoms.", "run_times": ["r²SCAN and HSE06 on the channel's crystal in our DFT code (8 atoms): 44 s on 16 vCPUs (Intel Xeon).", "melt, quench and vibrations of the glass with PET-MAD, 6 runs (108 atoms): 1,906 to 2,306 s each on 4 vCPUs (AMD EPYC).", "r²SCAN relaxation of the glass in our DFT code, 6 runs (108 atoms): 277 to 721 s each on 16 vCPUs (AMD EPYC, Intel Xeon).", "levels of the glass in our DFT code, once with HSE06 and twice with dielectric-dependent PBE0, 6 runs (108 atoms): 418 to 646 s each on 16 vCPUs (AMD EPYC, Intel Xeon).", "melt and quench of the insulator on the channel with PET-MAD, 10 runs (242 atoms): 735 to 2,216 s each on 16 vCPUs (AMD EPYC, Intel Xeon).", "r²SCAN relaxation of the stack in our DFT code, 10 runs (242 atoms): 326 to 765 s each on 16 vCPUs (Intel Xeon)."]}